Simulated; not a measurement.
{"formula": "La3SbN", "space_group": "P4/mbm", "property": "orbital make-up of the electronic states", "method": {"name": "r²SCAN+rVV10, with Löwdin's projections of the states", "program": "our DFT code", "known_error": "In our tests on 61 crystals, our DFT code and VASP agreed within 0.05 eV on a centre and 1 point on a share nine times in ten, but another choice of orbitals often changes a share by 10 to 60% of itself, and typically moves a centre by 0.1 eV, or by 0.3 for an early metal's d and 0.7 for a metal's p."}, "notes": ["Our DFT code projects the states on free atoms' orbitals, made orthogonal by Löwdin's method, and our own script averages over energy, so counts and shares are approximate.", "A shell's centre is the mean energy of the middle 80% of its filled states, over all its element's atoms, and its marks are the means around their 10% and 90% points. Its count includes its share of the bonds, so a formally empty shell has one too.", "What a shell has below the lowest energy that is counted, as in the 2s bands of N, O and F, is left out, so its count can be short.", "Energies are from the Fermi level, and states are counted down to −12 eV, or −17 for Sb 5s. A shell may have gaps between its marks, so its centre is a mean and needn't be a level. Weight in a distant band can pull a mark far out, and the centre too.", "Densities of states are of both spins, and are converged to about 5%, except beside narrow peaks and in dips. Those at the Fermi level are averaged over about 0.1 eV, so beside a steep edge they take in its tail.", "The rest of the states lies in shells that aren't named, such as most elements' outer s, or in no orbital, as between the atoms. Most metals' empty p shells aren't projected on, so their neighbours' counts and shares take in part of that weight.", "The d shell of La is wide enough to take in part of the neighbours' states, so its weight in the filled states and at the Fermi level can be too high.", "The f shell of La is empty in the free atom, so its count is mixed in from other states, and its weight in the filled states and at the Fermi level depends much on the projection.", "These states are calculated without spin–orbit coupling, which would split Sb 5p."], "values": {"filled_shells": {"La 5d": {"electrons_per_atom": 2.0, "centre_eV": -2.17, "lower_mark_eV": -5.0, "upper_mark_eV": -0.2}, "La 4f": {"electrons_per_atom": 0.2, "centre_eV": -2.03, "lower_mark_eV": -3.8, "upper_mark_eV": -0.2}, "Sb 5s": {"electrons_per_atom": 1.5, "centre_eV": -9.66, "lower_mark_eV": -9.8, "upper_mark_eV": -9.6}, "Sb 5p": {"electrons_per_atom": 3.6, "centre_eV": -3.0, "lower_mark_eV": -3.7, "upper_mark_eV": -2.4}, "N 2p": {"electrons_per_atom": 3.8, "centre_eV": -3.31, "lower_mark_eV": -4.4, "upper_mark_eV": -2.3}}, "states_at_the_fermi_level_per_eV_per_atom": 0.66, "mean_states_per_eV_per_atom_in_ranges_from_the_fermi_level": {"−1.5 to 0 eV": 0.4, "−0.3 to 0 eV": 0.68, "0 to 0.3 eV": 0.74, "0 to 1.5 eV": 1.05}, "shares_at_the_fermi_level_percent": {"La 5d": 77, "La 4f": 12, "Sb 5p": 4, "N 2p": 2, "the rest": 5}, "states_at_the_fermi_level_per_eV_per_atom_of_its_element": {"La 5d": 0.85, "La 4f": 0.13, "Sb 5s": 0.01, "Sb 5p": 0.13, "N 2p": 0.068}}, "structure": {"cell": {"a": 7.138, "c": 5.081}, "sites": [["La", "2a", 0, 0, 0], ["La", "4h", 0.2316, 0.7316, 0.5], ["Sb", "2d", 0, 0.5, 0], ["N", "2b", 0, 0, 0.5]], "relaxed_in": "r²SCAN+rVV10", "starting_structure": "a calculated one from the Alexandria database"}, "ground_state": {"method": "r²SCAN+rVV10", "program": "our DFT code", "energy_above_hull_meV_per_atom": 32, "magnetic_order": "none"}, "notes_on_the_results": {"notes": ["Within 1.5 eV of the Fermi level the density of states, per eV and atom and averaged over about 0.1 eV, is highest (1.45) at +0.85 eV. Within 1.5 eV of the Fermi level it is lowest (0.020) at the lower end of that range.", "The remaining notes are on the crystal's structure and ground state.", "Another structure of this formula, one from OQMD in space group P6_3/mmc, lies 12 meV per atom below the crystal."]}, "run_times": {"this_property": ["Our DFT code, r²SCAN+rVV10 single point with density of states (10 atoms, 175 k-points, 1,053-point k-mesh for the density of states): 20 s on 16 vCPUs (AMD EPYC)."]}}